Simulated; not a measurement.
{"formula": "RbCl", "space_group": "Fm-3m", "property": "relaxed structure and ground state", "method": {"name": "LAK", "program": "VASP 6.6.1", "in_general": "The crystal is relaxed with density functional theory in VASP, a plane-wave PAW code, using LAK, a meta-GGA functional, with spin. DFT starts from a learned potential's guess (PET-MAD or PET-OMat) where that lies near the starting structure, and from the starting structure too where the guess goes far. A few collinear magnetic orders are tried wherever a moment survives, and the relaxation keeps the starting symmetry unless such an order lowers it. All this is at 0 K, for perfectly ordered crystals, without zero-point energy, spin–orbit coupling, a Hubbard U or long-range dispersion forces. VASP gives the energies, forces and stresses, and our own optimiser moves the atoms and the cell, with the stress corrected for the finite cutoff."}, "structure": {"cell": {"a": 6.546}, "sites": [["Rb", "4a", 0, 0, 0], ["Cl", "4b", 0.5, 0.5, 0.5]], "relaxed_in": "LAK", "starting_structure": "a measured one from the Crystallography Open Database", "before_relaxation": {"space_group": "Fm-3m", "cell": {"a": 6.579}, "sites": [["Rb", "4a", 0, 0, 0], ["Cl", "4b", 0.5, 0.5, 0.5]]}}, "values": {"volume_Å3_per_atom": 35.06, "density_g_per_cm3": 2.86, "formation_energy_eV_per_atom": -2.309, "band_gap_eV": 5.45, "least_direct_gap_eV": 5.45, "magnetic_order": "none"}, "measured": ["Measured at an unlisted temperature: a = 6.579 Å (source paper unknown; COD 9009736). That cell is probably in the old kX units, and so may be 0.2% too short. The relaxed volume is 1.5% smaller."], "notes_on_the_results": {"notes": ["Relaxed RbCl: space group Fm-3m, 2 atoms in the primitive cell, 35.06 Å³ per atom, 2.86 g/cm³", "Neighbours: Rb has 6 Cl at 3.27 Å [RbCl₆ octahedron]. Cl has 6 Rb at 3.27 Å.", "Formation energy: −2.309 eV per atom, from bcc Rb (space group Im-3m) and Cl₂ molecules.", "Magnetism: no moments survive from a start with parallel spins.", "Band gap (LAK): 5.45 eV, direct, at Γ."]}, "run_times": {"this_calculation": ["VASP, LAK single point (2 atoms, 4×4×4 k-mesh, spin-polarised, light settings): 32 s on 4 vCPUs (AMD EPYC).", "The learned potential PET-OMat, finite-difference Hessian to precondition DFT's relaxation, 2 runs (2 atoms): 8 to 9 s each on 4 vCPUs (AMD EPYC).", "VASP, LAK relaxation, 2 runs (2 atoms, 3 steps): 68 s (7×7×7 k-mesh) and 72 s (4×4×4 k-mesh) on 4 vCPUs (AMD EPYC).", "VASP, LAK single point with band energies (2 atoms, 5×5×5 k-mesh, bands at 49 k-points): 81 s on 4 vCPUs (AMD EPYC).", "Together these used 18 vCPU-minutes."]}}